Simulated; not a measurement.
{"formula": "Ba2BiNiO6", "space_group": "Fm-3m", "property": "relaxed structure and formation energy", "method": {"name": "r²SCAN+U (U = 2.4 eV on Ni)", "program": "dft", "known_error": "On oxides and halides with a U in our tests, it missed measured formation enthalpies by 0.03 eV per atom and volumes by 1% on average. Its competing phases and elements may have used any of our builds. Put on one zero, their energies agreed within 0.13 meV per atom in nine of ten, but about one magnetic run in fifty ended in another state."}, "notes": ["A learned potential took the relaxation's first steps, and DFT finished it. No distortion of lower symmetry was looked for, except any that an order of spins or orbitals brings, so the crystal may be unstable against one.", "The values with spin–orbit coupling rest on a further run, with no atom moved and the spins started along c. All the others leave it out. In our tests on four compounds of Pb, formation energies lay 0.12 eV per atom below measured enthalpies on average without the coupling, and 0.03 below with it.", "The hull is built from a list of measured and predicted phases of these elements, in the same method. Most of those were relaxed by a learned potential and then loosely by DFT, which in a few left the potential's cell as it was.", "The energies of the metals with a U, and of O₂, F₂ and Cl₂, each have a shift that is fitted to measured formation enthalpies.", "The states at the Fermi level are averaged over about 0.1 eV.", "The formation energy is relative to bcc Ba, rhombohedral Bi, Ni's fitted energy and O₂'s fitted energy.", "Our list of phases has no other structure of this formula, so none was compared.", "r²SCAN+U can choose the wrong magnetic order, or give one to a crystal that really has none."], "caution": "Some of these results are doubtful; see the notes after them.", "values": {"formation_energy_eV_per_atom": -1.912, "energy_above_hull_meV_per_atom": 67, "band_gap_eV": 0.0, "states_at_fermi_level_per_eV_per_atom": 0.18, "unenhanced_sommerfeld_coefficient_mJ_per_K2_per_mol_of_atoms": 0.43, "density_g_per_cm3": 7.65, "volume_Å3_per_atom": 13.86, "magnetic_order": "ferromagnetic", "kind_of_order_is_decided_in_this_method": true, "net_moment_μB_per_formula_unit": 1.0, "formation_energy_with_spin_orbit_eV_per_atom": -1.867, "band_gap_with_spin_orbit_eV": 0.0, "states_at_fermi_level_with_spin_orbit_per_eV_per_atom": 0.18, "dimensions_of_bonding": 3, "is_polar": false, "nearest_neighbours_Å": {"Ni–O": 2.01, "Bi–O": 2.1, "Ba–O": 2.9}, "neighbours": {"Ba": "12 O at 2.90 Å [BaO₁₂ cuboctahedron]", "Bi": "6 O at 2.10 Å [BiO₆ octahedron]", "Ni": "6 O at 2.01 Å [NiO₆ octahedron]", "O": "1 Ni at 2.01 Å, 1 Bi at 2.10 Å (Ni–O–Bi 180°) and 4 Ba at 2.90 Å"}, "shortest_distances_of_other_pairs_Å": {"Ba–Bi": 3.56, "Ba–Ni": 3.56}, "lowest_mixture_of_other_formulas": [{"formula": "BaBiO3", "space_group": "C2/m", "share_of_atoms": 0.5, "formation_energy_eV_per_atom": -2.083, "structure_is_from": "the Materials Project"}, {"formula": "BaNiO3", "space_group": "P6_3/mmc", "share_of_atoms": 0.5, "formation_energy_eV_per_atom": -1.875, "structure_is_from": "the Materials Project"}], "energy_above_that_mixture_meV_per_atom": 67}, "structure": {"cell": {"a": 8.214}, "sites": [["Ba", "8c", 0.25, 0.25, 0.25], ["Bi", "4a", 0, 0, 0], ["Ni", "4b", 0.5, 0.5, 0.5], ["O", "24e", 0.2551, 0, 0]], "relaxed_in": "r²SCAN+U (U = 2.4 eV on Ni)", "before_relaxation": {"source": "a calculated one from the Open Quantum Materials Database", "space_group": "Fm-3m", "cell": {"a": 8.253}, "sites": [["Ba", "8c", 0.25, 0.25, 0.25], ["Bi", "4a", 0, 0, 0], ["Ni", "4b", 0.5, 0.5, 0.5], ["O", "24e", 0.2544, 0, 0]]}}, "notes_on_the_results": {"notes": ["Through its 12 O, Ba shares faces with 6 Ba, 4 Bi and 4 Ni, and corners with 12 Ba. Through its 6 O, Bi shares faces with 8 Ba, and corners with 6 Ni. Through its 6 O, Ni shares faces with 8 Ba, and corners with 6 Bi.", "Occupations of the d shells' natural orbitals, out of 1 for each spin, with U = 2.4 eV on Ni: Ni, majority 1.00 × 3, 0.88 × 2 and minority 1.00 × 3, 0.19 × 2.", "The electrons with a U may settle in several states, and this is the lowest that a search found in this cell.", "Its electrons could fill whole bands, but these overlap the next by at least 0.88 eV.", "The crystal comes out as a metal with its U, which suits insulators: a U favours moments, and an order of charges or orbitals that would open a gap can be missed."]}, "run_times": {"relaxation_and_ground_state": ["The learned potential PET-OMat, first guess at the structure, which DFT may not use (10 atoms): 11 s on 4 vCPUs (AMD EPYC).", "r²SCAN+U single point, 19 runs: from 6 s (10 atoms, 5×5×5 k-mesh, light settings) to 22 s (10 atoms, 9×9×9 k-mesh, spin-polarised) on 4 vCPUs (AMD EPYC), summing to 3.7 min.", "r²SCAN+U single point, 3 runs (spin-polarised): from 16 s (40 atoms, 64 k-points, light settings) to 28 s (40 atoms, 196 k-points) on 16 vCPUs (AMD EPYC), summing to 64 s.", "r²SCAN+U search for the lowest filling of the orbitals, 2 runs (10 atoms, 16 k-points, spin-polarised, light settings): 6 to 15 s each on 4 vCPUs (AMD EPYC).", "r²SCAN+U relaxation, 3 runs (spin-polarised, 5 steps): from 11 s (10 atoms, 7×7×7 k-mesh) to 34 s (40 atoms, 100 k-points) on 16 vCPUs (AMD EPYC), summing to 66 s.", "r²SCAN+U relaxation (10 atoms, 7×7×7 k-mesh, 6 steps): 16 s on 4 vCPUs (AMD EPYC).", "r²SCAN+U single point with band energies (10 atoms, 9×9×9 k-mesh, bands at 72 k-points, spin-polarised): 12 s on 16 vCPUs (AMD EPYC).", "r²SCAN+U single point with band energies (10 atoms, 9×9×9 k-mesh, bands at 5 k-points, spin-polarised): 13 s on 4 vCPUs (AMD EPYC).", "r²SCAN+U single point with density of states (10 atoms, 5×5×5 k-mesh, 10×10×10 k-mesh for the density of states, spin-polarised): 19 s on 4 vCPUs (AMD EPYC).", "r²SCAN+U+SOC single point with density of states (10 atoms, 5×5×5 k-mesh, 10×10×10 k-mesh for the density of states): 23 s on 16 vCPUs (AMD EPYC).", "Together these used 64 vCPU-minutes."]}}